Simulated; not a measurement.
{"formula": "MnPtSb", "space_group": "F-43m", "property": "relaxed structure and formation energy", "method": {"name": "r²SCAN", "program": "our DFT code", "known_error": "On magnetic metals in our tests, it missed measured formation enthalpies by 0.08 eV per atom and volumes by 2% on average."}, "notes": ["A learned potential took the relaxation's first steps, and DFT finished it. No distortion of lower symmetry was looked for, except any that an order of spins or orbitals brings, so the crystal may be unstable against one.", "The values with spin–orbit coupling rest on a further run, with no atom moved and the spins started along c. All the others leave it out. In our tests on six compounds, our DFT code and VASP differed by 0.01 eV per atom on average in the coupling's effect on the formation energy.", "The hull is built from a list of measured and predicted phases of these elements, in the same method. Most of those were relaxed by a learned potential and then loosely by DFT, which in a few left the potential's cell as it was.", "In our tests the cohesive energies of 22 transition metals missed by 0.4 eV per atom on average, and a compound carries its elements' errors in proportion.", "The states at the Fermi level are averaged over about 0.1 eV.", "The formation energy is relative to antiferromagnetic δ-Mn (lower in r²SCAN than its usual form), fcc Pt and rhombohedral Sb.", "The relaxed crystal is itself among the listed phases, one from the Materials Project.", "r²SCAN can give a metal moments that are too large, or that the real one lacks, and can choose the wrong order.", "r²SCAN's large moments on Mn made several metals' volumes over 5% too large in our tests."], "caution": "Some of these results are doubtful; see the notes after them.", "structure": {"cell": {"a": 6.213}, "sites": [["Mn", "4a", 0, 0, 0], ["Pt", "4c", 0.25, 0.25, 0.25], ["Sb", "4b", 0.5, 0.5, 0.5]], "relaxed_in": "r²SCAN", "before_relaxation": {"source": "a measured one from the Crystallography Open Database", "space_group": "F-43m", "cell": {"a": 6.195}, "sites": [["Mn", "4a", 0, 0, 0], ["Pt", "4c", 0.25, 0.25, 0.25], ["Sb", "4b", 0.5, 0.5, 0.5]]}}, "values": {"formation_energy_eV_per_atom": -0.607, "energy_above_hull_meV_per_atom": 0, "cohesive_energy_eV_per_atom": 4.43, "band_gap_eV": 0.0, "states_at_fermi_level_per_eV_per_atom": 0.3, "unenhanced_sommerfeld_coefficient_mJ_per_K2_per_mol_of_atoms": 0.71, "density_g_per_cm3": 10.3, "volume_Å3_per_atom": 19.98, "magnetic_order": "ferromagnetic", "kind_of_order_is_decided_in_this_method": true, "net_moment_μB_per_formula_unit": 4.16, "formation_energy_with_spin_orbit_eV_per_atom": -0.59, "band_gap_with_spin_orbit_eV": 0.0, "states_at_fermi_level_with_spin_orbit_per_eV_per_atom": 0.3, "dimensions_of_bonding": 3, "is_polar": false, "nearest_neighbours_Å": {"Mn–Pt": 2.69, "Pt–Sb": 2.69}, "neighbours": {"Mn": "4 Pt at 2.69 Å and 6 Sb at 3.11 Å", "Pt": "4 Sb at 2.69 Å and 4 Mn at 2.69 Å", "Sb": "4 Pt at 2.69 Å and 6 Mn at 3.11 Å"}, "lowest_mixture_of_other_formulas": [{"formula": "MnPt", "space_group": "P4/mmm", "share_of_atoms": 0.444, "formation_energy_eV_per_atom": -0.76, "structure_is_from": "the Materials Project"}, {"formula": "PtSb2", "space_group": "Pa-3", "share_of_atoms": 0.333, "formation_energy_eV_per_atom": -0.53, "structure_is_from": "the Materials Project"}, {"formula": "MnSb", "space_group": "P6_3/mmc", "share_of_atoms": 0.222, "formation_energy_eV_per_atom": -0.235, "structure_is_from": "the Materials Project"}], "energy_above_that_mixture_meV_per_atom": -40}, "measured": ["Measured at an unlisted temperature: a = 6.195 Å (Otto et al., Journal of Physics: Condensed Matter 1, 2341, 1989; COD 1538917). The relaxed volume is 0.9% larger.", "The measured magnetic order is ferromagnetic, by SQUID magnetometry, on a single crystal (Singh et al., Advanced Science, 2024).", "The measured net moment is 4.12 μB per formula unit, at 2 K, by SQUID magnetometry, on a single crystal (Singh et al., Advanced Science, 2024).", "The measured ordered moment of its Mn atoms is 4.02 μB, the spin part alone, by x-ray magnetic circular dichroism (quoted by Galanakis and Dederichs, arXiv:cond-mat/0408068, 2004).", "The measured Curie temperature is 560 K, by SQUID magnetometry, on a single crystal (Singh et al., Advanced Science, 2024).", "The measured melting point is about 1370 K, by melting for Czochralski growth (Bell Labs, 1990).", "The measured anomalous Hall conductivity is 410 S/cm, in size, the intrinsic part, with the magnetisation along [111], from 2 to 300 K, by scaling of the Hall resistivity, on a single crystal (Singh et al., Advanced Science, 2024).", "A real order can be non-collinear, or repeat over a longer distance than any of the few arrangements that are calculated.", "A measured moment includes the orbital part, which a calculation without spin–orbit coupling leaves out.", "A calculated moment is only the spin within a sphere around the atom.", "Measured: density 10.38 g/cm³ (C1b, slowly cooled from 850 C, ordered).", "Measured: saturation moment per atom 1.3 μB (C1b, approximate value).", "Measured: saturation moment per atom 1.33 μB (C1_b half-Heusler).", "Measured: volume 19.86 Å³/atom (diffraction).", "Measured: volume 19.81 Å³/atom (diffraction).", "Measured: volume 19.96 Å³/atom (diffraction)."], "notes_on_the_results": {"notes": ["Learned potentials relaxed some other structures of this formula and put them higher, and DFT didn't calculate them, so one may still be lower."]}, "run_times": {"relaxation_and_ground_state": ["Our DFT code, r²SCAN single point, 7 runs (spin-polarised): from 7 s (3 atoms, 6×6×6 k-mesh) to 54 s (12 atoms, 128 k-points, light settings) on 4 vCPUs, summing to 2.8 min.", "Our DFT code, r²SCAN single point (12 atoms, 432 k-points, spin-polarised): 25 s on 16 vCPUs (AMD EPYC).", "Our DFT code, r²SCAN relaxation (3 atoms, 9×9×9 k-mesh, spin-polarised, 4 steps): 36 s on 4 vCPUs (Intel Xeon).", "Our DFT code, r²SCAN relaxation, 3 runs (spin-polarised): from 43 s (6 atoms, 288 k-points, 5 steps) to 90 s (3 atoms, 15×15×15 k-mesh, 4 steps) on 16 vCPUs (AMD EPYC), summing to 3.4 min.", "Our DFT code, r²SCAN single point with band energies (3 atoms, 15×15×15 k-mesh, bands at 132 k-points, spin-polarised): 36 s on 4 vCPUs (AMD EPYC).", "Our DFT code, r²SCAN single point with density of states (3 atoms, 13×13×13 k-mesh, spin-polarised): 26 s on 4 vCPUs (AMD EPYC).", "Our DFT code, r²SCAN+SOC single point with density of states (3 atoms, 13×13×13 k-mesh): 47 s on 16 vCPUs (AMD EPYC).", "Together these used 92 vCPU-minutes."]}}